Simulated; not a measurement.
{"formula": "PbBr2", "space_group": "Pnma", "property": "Seebeck coefficient against doping and temperature", "of": {"carriers": "holes"}, "method": {"name": "Boltzmann equation at a constant relaxation time, on r²SCAN's bands with spin–orbit coupling and without rVV10", "program": "The DFT code and BoltzTraP2 26.3.1", "known_error": "In our only tests with gaps over 1 eV in r²SCAN, on three oxides and TiCoSb, whose gaps reach 2.2 eV, it fell short of all 14 measured coefficients, typically by a third. Our checks add no k-points between the lines that a note describes, so a value can occasionally be off by several times what they show, above all where many bands cross near an edge, as in a supercell."}, "notes": ["Each mass is that of one parabolic band with as many holes and the same conductivity or Seebeck coefficient.", "The values without an axis are for grains of all orientations side by side.", "While one sign of carrier conducts, the coefficient depends on how the relaxation time changes with energy, and not on its length. The second set of values has scattering in proportion to the density of states, which in doped crystals missed measurements by more, nearly always falling short, and sometimes had the wrong sign.", "Doping only moves the Fermi level in the static crystal's bands, which is crude at 10²¹ per cm³. Phonon drag and polarons are left out, and whether the crystal can be so doped or so heated isn't calculated.", "The remaining notes are on the crystal's structure and ground state.", "Without spin–orbit coupling, the gap in r²SCAN+rVV10 of a halide of Tl or Pb is typically about 10% too narrow.", "With spin–orbit coupling a gap in r²SCAN+rVV10 is usually too narrow, so it needn't be nearer the real one than the gap without."], "caution": "Some of these results are doubtful; see the notes after them.", "structure": {"cell": {"a": 8.004, "b": 4.725, "c": 9.58}, "sites": [["Pb", "4c", 0.2344, 0.25, 0.0895], ["Br", "4c", 0.0172, 0.25, 0.8384], ["Br", "4c", 0.1419, 0.25, 0.4206]], "relaxed_in": "r²SCAN+rVV10", "starting_structure": "a measured one from the Crystallography Open Database"}, "values": {"net_doping_per_cm3": [1e+18, 1e+19, 1e+20, 1e+21], "seebeck_coefficient_microvolt_per_K": {"300 K": [765, 566, 368, 169], "600 K": [820, 622, 423, 225], "900 K": [849, 651, 452, 254]}, "seebeck_coefficient_with_scattering_by_density_of_states_microvolt_per_K": {"300 K": [747, 549, 351, 154], "600 K": [808, 609, 411, 214], "900 K": [842, 644, 446, 248]}, "seebeck_coefficient_by_axis_microvolt_per_K": {"a": {"300 K": [767, 568, 370, 173], "600 K": [829, 631, 432, 235], "900 K": [863, 665, 466, 268]}, "b": {"300 K": [760, 562, 363, 163], "600 K": [810, 611, 413, 214], "900 K": [839, 640, 442, 243]}, "c": {"300 K": [774, 576, 378, 184], "600 K": [835, 637, 438, 240], "900 K": [857, 659, 460, 260]}}, "conductivity_over_relaxation_time_1e18_per_ohm_m_s": {"300 K": [0.0081, 0.081, 0.81, 7.8], "600 K": [0.0068, 0.068, 0.68, 6.5], "900 K": [0.0059, 0.059, 0.59, 5.7]}, "conductivity_over_relaxation_time_by_axis_1e18_per_ohm_m_s": {"a": {"300 K": [0.0059, 0.059, 0.59, 5.7], "600 K": [0.0052, 0.052, 0.52, 5.0], "900 K": [0.0048, 0.048, 0.47, 4.7]}, "b": {"300 K": [0.014, 0.14, 1.4, 13], "600 K": [0.011, 0.11, 1.1, 10], "900 K": [0.009, 0.09, 0.9, 8.6]}, "c": {"300 K": [0.0045, 0.045, 0.45, 4.4], "600 K": [0.0043, 0.043, 0.43, 4.2], "900 K": [0.0039, 0.039, 0.39, 3.9]}}, "fermi_level_below_the_valence_band_top_eV": {"300 K": [-0.17, -0.11, -0.05, 0.02], "600 K": [-0.39, -0.27, -0.15, -0.02], "900 K": [-0.63, -0.45, -0.27, -0.08]}, "conductivity_mass_in_electron_masses": {"300 K": [3.5, 3.5, 3.5, 3.6], "600 K": [4.1, 4.1, 4.2, 4.3], "900 K": [4.8, 4.8, 4.8, 4.9]}, "seebeck_mass_in_electron_masses": {"300 K": [8.2, 8.2, 8.1, 7.3], "600 K": [6.3, 6.3, 6.2, 5.9], "900 K": [5.2, 5.2, 5.2, 5.0]}, "highest_power_factor_over_relaxation_time_1e10_W_per_m_K2_s": {"300 K": 22, "600 K": 33, "900 K": 37}, "doping_at_that_power_factor_per_cm3": {"300 K": 9e+20, "600 K": 1e+21, "900 K": 1e+21}, "seebeck_coefficient_at_that_power_factor_microvolt_per_K": {"300 K": 179, "600 K": 225, "900 K": 254}, "gap_of_these_bands_eV": 2.91}, "ground_state": {"method": "r²SCAN+rVV10", "program": "dft", "energy_above_hull_meV_per_atom": 0, "magnetic_order": "none"}, "notes_on_the_results": {"notes": ["The bands have a gap of 2.91 eV, against a gap of 3.58 eV without spin–orbit coupling.", "Within 0.3 eV of their top, the valence bands have maxima at a point near k = (0, 0.33, 0) (2 valleys), at a point near k = (0.48, 0.39, 0) (2 valleys), at a point near k = (0.5, 0.39, 0) (2 valleys, 0.03 eV lower), at a point near k = (0.29, 0, 0.29) (2 valleys, 0.09 eV lower) and further off at other points. Here k is in the reciprocal axes of the conventional cell. Valleys with a barrier of under 15 meV between them count as one. Where two bands cross, the interpolation can make the crossing look like a valley.", "The sums count the calculated bands' states within 1.2 eV of the band edges, with BoltzTraP2's limit on the Fermi function's argument (fd._FD_XMAX) set to 60. For the second set, our script finds the mean squared velocity at each energy in bins of 0.005 meV, on up to eight randomly shifted k-meshes.", "BoltzTraP2 interpolated the bands from 607 k-points that symmetry leaves distinct, and misses further points near the edges by about 1 meV. The crystal's lattice planes lie up to 9.6 Å apart, so each k-point near a band edge was put on a line of 12 across the zone, at right angles to those planes. As a check, the sums were repeated with lines of half as many, and with a Fourier series that is smoother from one line to the next, each time with other random shifts. That changes the given tables of Seebeck coefficients and conductivities by 3% or less, with a coefficient's size taken as at least 86 μV/K and at most 500.", "The highest power factor is sought among the dopings of 10¹⁷ to 10²¹ per cm³ that give the coefficient the carriers' own sign, and leave the Fermi level within 0.5 eV of the gap. At 600 and 900 K it is still rising at one of those limits."]}, "run_times": {"this_property": ["r²SCAN single point, 2 runs (12 atoms): 5 s (45 k-points) and 7 s (108 k-points) on 4 vCPUs (AMD EPYC).", "r²SCAN single point with band energies, 3 runs (12 atoms, 45 k-points): from 5 s (bands at 56 k-points) to 9 s (bands at 77 k-points) on 16 vCPUs, summing to 21 s.", "r²SCAN single point with band energies (12 atoms, 45 k-points, bands at 30 k-points): 9 s on 4 vCPUs (AMD EPYC).", "r²SCAN+SOC single point with band energies, 4 runs (12 atoms, 45 k-points): from 5 s (bands at 9 k-points) to 73 s (bands at 162 k-points) on 16 vCPUs, summing to 1.8 min.", "r²SCAN+SOC single point with band energies, 2 runs (12 atoms, 45 k-points, bands at 171 k-points): 62 s to 2.0 min each on 16 vCPUs (Intel Xeon).", "BoltzTraP2, band interpolation and Boltzmann transport, 3 runs (12 atoms, 17 bands): from 21 s to 34 s (both of those: 607 irreducible k-points) on 4 vCPUs (AMD EPYC), summing to 81 s.", "BoltzTraP2, band interpolation and search for valleys (12 atoms, 17 bands, 271 irreducible k-points): 6 s on 4 vCPUs (AMD EPYC).", "Together these used 89 vCPU-minutes."]}}